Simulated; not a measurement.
{"title": "Ligand's swap with surface hydrogen, on Si(100)-(2×1), with one H on each dimer atom: AlMe₃ monomer swaps Me for the hydrogen of Si–H", "sort": "ligand's swap with surface hydrogen", "process": "Steps of this sort occur in area-selective deposition. These molecules and this surface are one of many combinations that were calculated for comparison, and need not be a working process.", "equation": "Si–H* + AlMe₃ → Si–Me* + AlHMe₂", "notation": "A star marks what is bound to the surface. Me is methyl. AlMe₃ arrives as a monomer. Such compounds can form dimers or chains, and the energies leave out what it takes to part those.", "surface": "Si(100)-(2×1), with one H on each dimer atom", "molecules": ["AlMe₃, trimethylaluminium (TMA)"], "series": [{"series": "on several surfaces: AlMe₃ monomer swaps Me for the hydrogen of X–H", "what_changes": "the surface", "here": "Si(100)-(2×1), with one H on each dimer atom"}, {"series": "on Si(100)-(2×1), with one H on each dimer atom: MMe₃ swaps Me for the hydrogen of Si–H", "what_changes": "the central atom M", "here": "Al (monomer)"}, {"series": "on Si(100)-(2×1), with one H on each dimer atom: AlL₃ swaps L for the hydrogen of Si–H", "what_changes": "the ligand L", "here": "Me (monomer)"}, {"series": "on Si(100)-(2×1), with one H on each dimer atom: a precursor of Al swaps Me for the hydrogen of Si–H", "what_changes": "the rest of the precursor", "here": "AlMe₃ monomer"}], "method": {"slab": "The slab was cut from the bulk crystal, with 7 atomic layers and an H-capped back. The lowest 2 layers and their H are held. The cell has r²SCAN+rVV10's own lattice constants. This is the flat monohydride, whereas a wafer that was last cleaned in HF is rougher and richer in H. For this record DFT relaxed all but the 32 held atoms of the slab's 80 (Si₅₆H₂₄), in a periodic cell of 10.87 by 10.87 Å at 90° (1.18 nm²) that is 27.5 Å high. Any DFT that went into making the slab beforehand, as for its lattice constants, was done in our DFT code, another plane-wave PAW code.", "dft": "Plane-wave PAW DFT in VASP 6.6.1, with a cutoff of 500 eV, a 2×2 mesh of k-points shifted from Γ by 0.5 and 0.5 of a step, Gaussian smearing of 0.01 eV and a dipole correction. Each gas is one molecule in a box, at the same cutoff. The PAW datasets are VASP's Al, C_GW_new, H_GW and Si, whose projectors are applied in real space on slabs. Structures were converged on r²SCAN+rVV10's own forces, to 0.03 eV/Å unless a doubt says otherwise, by our optimiser, in which a learned potential only chooses the next point. Each energy is then a single point from a fresh start, with its total moment held at a whole number. Where a closed shell on a slab had orbitals that polarise easily, or a narrow gap, a start with opposed moments was tried too, and a triplet if that won, if the gap was narrow or, in r²SCAN+rVV10, if one atom had filled and empty levels close together. A molecule with a small gap was tried at other total moments. Other methods began from r²SCAN+rVV10's moments, and on a slab kept an open shell's total. The lowest state is given, and that search can miss a lower one. The values in HSE06-D3(BJ), rev-vdW-DF2 and RPBE are such single points on r²SCAN+rVV10's structures, and not those methods' own minima or saddles. RPBE has no dispersion term, so can put a state that dispersion binds, as it does a large adsorbed molecule, far too high. Short launches in RPBE start each run, seed its spins, and print the charges of r²SCAN+rVV10's orbitals, which they then hold still. Their energies and forces, of which VASP can warn, aren't used.", "search": "Paths were searched with the potential PET-MAD (PET-MAD-S 1.6, learned from r²SCAN without spin), with D3(BJ) added. From 2 choices of reacting atoms it relaxed 222 poses with the bonds half made, tried to climb from 32 of them to saddles, and drove the bonds from 20 other starts, and found 22 paths, repeats included. A second learned potential made 132 further searches for saddles and relaxed 200 poses of the adsorbed gas. 4 of the lowest paths were then tried in DFT. The record gives one that runs downhill from the gas if there is one, and otherwise the lowest, preferring those without side reactions. Each saddle has a negative curvature in DFT, and was followed down on both sides. A lower path, or another reaction altogether, may exist. Any barrier between the gas and the path's start wasn't searched for in DFT.", "clusters": "A value “on a cluster” is the slab's in HSE06-D3(BJ), plus the named method's less HSE06-D3(BJ)'s on C3H29AlSi11, which is cut from each structure around the reacting atoms, with H on its 16 cut bonds. A gas is its own cluster. Those runs are PySCF's, all-electron and scalar-relativistic (X2C), with density fitting and no counterpoise correction. The functionals are in x2c-TZVPPall with added diffuse functions, and the VV10 and rVV10 terms are evaluated on densities that were converged without them. Whatever the cluster leaves out, such as most of a molecule's binding by dispersion, stays the hybrid's. As a test of the cut, the change from r²SCAN+rVV10 to HSE06-D3(BJ) in the barrier differs by 0.00 eV between cluster and slab, or 0% of that value. In six other cases, ωB97M-V's values on a cluster lay a mean 0.07 eV (6%) from its values on the whole slab in our DFT code, mostly binding more, and 0.19 eV (25%) for one adsorption.", "zero_point_terms": "They are harmonic, from the vibrations of 19 atoms at and around the reacting bonds, with all the others held. Each is for r²SCAN+rVV10's own states, and needn't suit a method whose value is between others. DFT's are from central differences of 0.03 Å, which soften the turning of an X–H, so that a free H₂'s or HF's reads up to about 200i cm⁻¹. "}, "known_errors": ["This sort of step hasn't been checked against measurements. Where 17 of our saddles' energies from the gas were set against experiments, mostly for small molecules on silicon and metals, r²SCAN+rVV10 was off by 0.38 eV on average (70% of their mean size), and too low in 16. On the same structures the error was 0.30 eV (55%) in rev-vdW-DF2, 0.28 eV (51%) in RPBE. These checks, and any counts of repeated searches, are from calculations in our DFT code, another code. On our DFT code's structures for 81 cases, VASP's barriers and energies differed from that code's by a mean 0.016 eV in r²SCAN+rVV10 (1.4% of their mean size), by 0.009 eV or less in HSE06-D3(BJ) and RPBE (under 1%), and by 0.031 eV in rev-vdW-DF2 (3%). In the 38 quickest of 64 cases that were repeated whole, r²SCAN+rVV10's values differed by a median 0.013 eV (1%). But three of those searches ended with another path or site, and had values up to fourfold, or 1.5 eV, apart.", "In 97 random steps of this kind, searched with one potential, a second search with twice the tries found a path more than 0.1 eV lower, or one with no barrier, in 16, where barriers averaged 0.9 eV. Three slower ones hadn't ended, and neither search can find a mechanism that wasn't among its routes.", "In our DFT code, a finer k-mesh moved barriers and reaction energies by under 0.01 eV on average (under 1%), and by 0.17 eV at most.", "Energies are electronic ones, extrapolated to no smearing, with no zero-point, thermal or entropy terms and no spin–orbit coupling. They hold for this slab and coverage, and the slab's size wasn't varied for this case."], "reacting_bonds": {"site_and_mechanism": "at a SiH bonded to three Si", "bonds_to_form": ["Si55–C82", "Al81–H79"], "bonds_to_break": ["Si55–H79"], "bonds_free_to_break_or_stay": ["Al81–C82"]}, "outcome": "One saddle was found on the path.", "values": [{"quantity": "barrier", "definition": "The energy of the saddle less that of the path's start.", "eV": {"r²SCAN+rVV10": 0.91, "HSE06-D3(BJ)": 0.92, "rev-vdW-DF2": 0.88, "RPBE": 1.17, "ωB97M-V on a cluster": 1.04}, "agreement": "The slab's 3 methods with dispersion span 0.04 eV, or 4% of r²SCAN+rVV10's value.", "zero_point_term_to_add_eV": {"r²SCAN+rVV10": 0.04}}, {"quantity": "saddle's energy from the gas", "definition": "The energy of the saddle less that of the reactants apart. It's negative where the saddle lies below the gas's level.", "eV": {"r²SCAN+rVV10": 0.41, "HSE06-D3(BJ)": 0.31, "rev-vdW-DF2": 0.38, "RPBE": 1.4, "ωB97M-V on a cluster": 0.5}, "agreement": "The slab's 3 methods with dispersion agree on the sign, and span 0.10 eV, or 24% of r²SCAN+rVV10's value. RPBE, without dispersion, has the same sign as r²SCAN+rVV10.", "zero_point_term_to_add_eV": {"r²SCAN+rVV10": 0.08}}, {"quantity": "reverse barrier", "definition": "The energy of the saddle less that of the path's end.", "eV": {"r²SCAN+rVV10": 0.9, "HSE06-D3(BJ)": 0.99, "rev-vdW-DF2": 0.89, "RPBE": 0.85, "ωB97M-V on a cluster": 1.11}, "agreement": "The slab's 3 methods with dispersion span 0.10 eV, or 11% of r²SCAN+rVV10's value.", "zero_point_term_to_add_eV": {"r²SCAN+rVV10": 0.0}}, {"quantity": "largest rise", "definition": "Each method's own largest rise from one state to a later one, between the reactants and the products, among the states that it calculated. In r²SCAN+rVV10 it's from the path's start to the saddle.", "eV": {"r²SCAN+rVV10": 0.91, "HSE06-D3(BJ)": 0.92, "rev-vdW-DF2": 0.88, "RPBE": 1.4, "ωB97M-V on a cluster": 1.04}, "agreement": "The slab's 3 methods with dispersion span 0.04 eV, or 4% of r²SCAN+rVV10's value.", "zero_point_term_to_add_eV": {"r²SCAN+rVV10": 0.04}}, {"quantity": "adsorption energy", "definition": "The energy of the path's start less that of the reactants apart. It's negative where the gas binds, before it reacts. Only places near the reacting sites were searched.", "eV": {"r²SCAN+rVV10": -0.5, "HSE06-D3(BJ)": -0.61, "rev-vdW-DF2": -0.5, "RPBE": 0.22, "ωB97M-V on a cluster": -0.54}, "agreement": "The slab's 3 methods with dispersion agree on the sign, and span 0.11 eV, or 22% of r²SCAN+rVV10's value. RPBE, without dispersion, has the opposite sign to r²SCAN+rVV10.", "zero_point_term_to_add_eV": {"r²SCAN+rVV10": 0.04}}, {"quantity": "reaction energy", "definition": "The energy of the products apart less that of the reactants apart. It's negative where the step releases energy. The surface after was relaxed from this path's end, and may not be in its lowest form.", "eV": {"r²SCAN+rVV10": 0.07, "HSE06-D3(BJ)": 0.02, "rev-vdW-DF2": 0.01, "RPBE": 0.15, "ωB97M-V on a cluster": 0.04}, "agreement": "The slab's 3 methods with dispersion agree on the sign, and span 0.06 eV. RPBE, without dispersion, has the same sign as r²SCAN+rVV10.", "zero_point_term_to_add_eV": {"r²SCAN+rVV10": -0.01}}, {"quantity": "reaction energy to the lowest product found", "definition": "The same equation's energy, to the lowest product of a separate search over sites and conformers, which a learned potential proposed and DFT relaxed. No path to that product was calculated. This case's series take this value. Its route or site, before it relaxed: at a SiH bonded to three Si. In it Si55 is bonded to C82, Si42, Si47 and Si54; C82 is bonded to H85, H83, H84 and Si55.", "eV": {"r²SCAN+rVV10": 0.01, "HSE06-D3(BJ)": -0.04, "rev-vdW-DF2": -0.04, "RPBE": 0.1}, "agreement": "The slab's 3 methods with dispersion lie on both sides of zero, and span 0.05 eV."}, {"quantity": "reaction energy before anything leaves", "definition": "The energy of the path's end less that of the reactants apart.", "eV": {"r²SCAN+rVV10": -0.49, "HSE06-D3(BJ)": -0.68, "rev-vdW-DF2": -0.51, "RPBE": 0.55, "ωB97M-V on a cluster": -0.61}, "agreement": "The slab's 3 methods with dispersion agree on the sign, and span 0.19 eV, or 39% of r²SCAN+rVV10's value. RPBE, without dispersion, has the opposite sign to r²SCAN+rVV10.", "zero_point_term_to_add_eV": {"r²SCAN+rVV10": 0.08}}, {"quantity": "desorption energy of what leaves", "definition": "The energy of the products apart less that of the path's end. It includes the surface's relaxation afterwards, and no barrier to it was searched for.", "eV": {"r²SCAN+rVV10": 0.56, "HSE06-D3(BJ)": 0.71, "rev-vdW-DF2": 0.53, "RPBE": -0.4, "ωB97M-V on a cluster": 0.65}, "agreement": "The slab's 3 methods with dispersion agree on the sign, and span 0.18 eV, or 32% of r²SCAN+rVV10's value. RPBE, without dispersion, has the opposite sign to r²SCAN+rVV10.", "zero_point_term_to_add_eV": {"r²SCAN+rVV10": -0.09}}], "rate_constants": {"about": "log₁₀ of rates in s⁻¹ over one saddle at one site, by harmonic transition-state theory. Each takes its method's energies, and r²SCAN+rVV10's quantum vibrations of the atoms that the zero-point terms cover, with those under 50 cm⁻¹ raised to that. The spread is that of the methods with dispersion. It isn't the whole error, since tunnelling, other paths, anharmonic motion and the other atoms' entropy are left out. None is given where a barrier is too low for the theory, or from a molecule that the method binds by under 3kT. They haven't been checked against measurements, and aren't rates of growth or etching.", "tables": [{"of": "From the gas over the saddle. It's for a free site and an ideal gas at 1 Torr, and holds while adsorbed molecules mostly desorb again. None is given where they would mostly fill the site.", "rates": [{"celsius": 100, "log10_per_second": {"r²SCAN+rVV10": -7.0, "HSE06-D3(BJ)": -5.7, "rev-vdW-DF2": -6.6, "RPBE": -20.3, "ωB97M-V on a cluster": -8.2}, "spread_in_decades": 2.5}, {"celsius": 200, "log10_per_second": {"r²SCAN+rVV10": -5.6, "HSE06-D3(BJ)": -4.6, "rev-vdW-DF2": -5.2, "RPBE": -16.1, "ωB97M-V on a cluster": -6.6}, "spread_in_decades": 2.0}, {"celsius": 300, "log10_per_second": {"r²SCAN+rVV10": -4.6, "HSE06-D3(BJ)": -3.8, "rev-vdW-DF2": -4.4, "RPBE": -13.3, "ωB97M-V on a cluster": -5.5}, "spread_in_decades": 1.7}, {"celsius": 400, "log10_per_second": {"r²SCAN+rVV10": -4.0, "HSE06-D3(BJ)": -3.3, "rev-vdW-DF2": -3.7, "RPBE": -11.4, "ωB97M-V on a cluster": -4.7}, "spread_in_decades": 1.4}]}, {"of": "From the path's start over the saddle. The molecule can desorb instead, so this doesn't rank gases by how readily they react.", "rates": [{"celsius": 100, "log10_per_second": {"r²SCAN+rVV10": -0.9, "HSE06-D3(BJ)": -1.0, "rev-vdW-DF2": -0.5, "RPBE": null, "ωB97M-V on a cluster": -2.6}, "spread_in_decades": 2.1}, {"celsius": 200, "log10_per_second": {"r²SCAN+rVV10": 1.8, "HSE06-D3(BJ)": 1.7, "rev-vdW-DF2": 2.1, "RPBE": null, "ωB97M-V on a cluster": 0.4}, "spread_in_decades": 1.7}, {"celsius": 300, "log10_per_second": {"r²SCAN+rVV10": 3.5, "HSE06-D3(BJ)": 3.4, "rev-vdW-DF2": 3.7, "RPBE": null, "ωB97M-V on a cluster": 2.4}, "spread_in_decades": 1.3}, {"celsius": 400, "log10_per_second": {"r²SCAN+rVV10": 4.7, "HSE06-D3(BJ)": 4.6, "rev-vdW-DF2": 4.9, "RPBE": null, "ωB97M-V on a cluster": 3.7}, "spread_in_decades": 1.2}]}, {"of": "Backwards from the path's end over the saddle. The molecule can desorb instead, so this doesn't rank gases by how readily they react.", "rates": [{"celsius": 100, "log10_per_second": {"r²SCAN+rVV10": 0.3, "HSE06-D3(BJ)": -0.9, "rev-vdW-DF2": 0.5, "RPBE": null, "ωB97M-V on a cluster": -2.5}, "spread_in_decades": 3.0}, {"celsius": 200, "log10_per_second": {"r²SCAN+rVV10": 2.9, "HSE06-D3(BJ)": 1.9, "rev-vdW-DF2": 3.0, "RPBE": null, "ωB97M-V on a cluster": 0.7}, "spread_in_decades": 2.3}, {"celsius": 300, "log10_per_second": {"r²SCAN+rVV10": 4.6, "HSE06-D3(BJ)": 3.8, "rev-vdW-DF2": 4.7, "RPBE": null, "ωB97M-V on a cluster": 2.7}, "spread_in_decades": 2.0}, {"celsius": 400, "log10_per_second": {"r²SCAN+rVV10": 5.8, "HSE06-D3(BJ)": 5.1, "rev-vdW-DF2": 5.8, "RPBE": null, "ωB97M-V on a cluster": 4.2}, "spread_in_decades": 1.6}]}]}, "notes": ["HSE06-D3(BJ)'s exact exchange is on VASP's coarser grid (PRECFOCK = Fast). "], "states": {"about": "All of these are r²SCAN+rVV10's, unless a key names another method. An atom's number is its place in the cell, and a bonded neighbour is any atom within about 1.3 times the sum of the covalent radii, which at a saddle can be a mere contact. Energies count from the surface before the step, with any arriving gas far away. An imaginary wavenumber is from DFT's curvature along a direction that the optimiser's model gave, so its size is roughly a lower limit. Stiff vibrations are the harmonic ones above 1300 cm⁻¹, of the atoms around the reacting bonds alone. A slab's gap and edges are those of the whole thin slab at its k-points, surface states and underside included, so they aren't the material's own. Those points omit Γ, so they can overstate even the slab's gap, and serve only to compare states. Where a molecule has no bound empty level, its LUMO is a state of its box. The dipole is the whole cell's, and is positive where its positive end is on top. Bader's charges are left out where their basins were doubtful, and on a slab with covalent bonds between like atoms, where their signs can mislead. Hirshfeld's are on another scale, and are usually several times smaller. ", "in_order": [{"state": "the surface before the step", "is": "a minimum", "lengths_Å": {"Si55–H79": 1.49}, "stiff_vibrations_per_cm": [2153, 2159], "bonded_neighbours_Å": {"Si55": "H79 1.49, Si47 2.35, Si42 2.36, Si54 2.41", "H79": "Si55 1.49"}, "hirshfeld_charges_e": {"Si55": 0.07, "H79": -0.07}, "gap_eV": {"r²SCAN+rVV10": 1.69, "HSE06-D3(BJ)": 2.12}, "band_edges_from_the_vacuum_eV": {"r²SCAN+rVV10": {"highest_filled": -5.25, "lowest_empty": -3.56}, "HSE06-D3(BJ)": {"highest_filled": -5.5, "lowest_empty": -3.38}}, "dipole_e_Å": 0.04}, {"state": "the arriving gas", "is": "a molecule of AlC₃H₉", "lengths_Å": {"Al81–C82": 1.95}, "bonded_neighbours_Å": {"Al81": "C86 1.95, C82 1.95, C90 1.95", "C82": "H85 1.09, H84 1.10, H83 1.10, Al81 1.95"}, "hirshfeld_charges_e": {"Al81": 0.58, "C82": -0.28}, "homo_lumo_gap_eV": {"r²SCAN+rVV10": 5.73, "HSE06-D3(BJ)": 6.39}}, {"state": "the path's start", "is": "a minimum", "energy_eV": -0.5, "lengths_Å": {"Si55–C82": 3.9, "Al81–H79": 2.0, "Si55–H79": 1.51, "Al81–C82": 1.96}, "bonded_neighbours_Å": {"Si55": "H79 1.51, Si42 2.35, Si47 2.35, Si54 2.40", "H79": "Si55 1.51, Al81 2.00", "Al81": "C82 1.96, C86 1.96, C90 1.97, H79 2.00", "C82": "H85 1.09, H84 1.10, H83 1.10, Al81 1.96"}, "hirshfeld_charges_e": {"Si55": 0.1, "H79": -0.07, "Al81": 0.47, "C82": -0.28}, "gap_eV": {"r²SCAN+rVV10": 1.68, "HSE06-D3(BJ)": 2.11}, "dipole_e_Å": -0.13}, {"state": "the saddle", "is": "a saddle", "energy_eV": 0.41, "lengths_Å": {"Si55–C82": 2.42, "Al81–H79": 1.7, "Si55–H79": 1.65, "Al81–C82": 2.07}, "angles_deg": {"H79–Si55–C82": 85, "Al81–C82–Si55": 73, "Si55–H79–Al81": 107, "C82–Al81–H79": 96}, "bonded_neighbours_Å": {"Si55": "H79 1.65, Si47 2.36, Si42 2.37, Si54 2.52, C82 2.42, Al81 2.69", "H79": "Si55 1.65, Al81 1.70", "Al81": "H79 1.70, C86 1.95, C90 1.95, C82 2.07, Si55 2.69", "C82": "H85 1.09, H84 1.09, H83 1.11, Al81 2.07, Si55 2.42"}, "hirshfeld_charges_e": {"Si55": 0.13, "H79": -0.09, "Al81": 0.4, "C82": -0.21}, "gap_eV": {"r²SCAN+rVV10": 1.66, "HSE06-D3(BJ)": 2.09}, "dipole_e_Å": 0.16}, {"state": "the path's end", "is": "a minimum", "energy_eV": -0.49, "lengths_Å": {"Si55–C82": 1.9, "Al81–H79": 1.62, "Si55–H79": 2.76, "Al81–C82": 2.95}, "bonded_neighbours_Å": {"Si55": "C82 1.90, Si42 2.37, Si47 2.37, Si54 2.40", "H79": "Al81 1.62", "Al81": "H79 1.62, H76 1.90, C90 1.96, C86 1.96, Si52 2.97", "C82": "H85 1.09, H84 1.09, H83 1.10, Si55 1.90"}, "hirshfeld_charges_e": {"Si55": 0.13, "H79": -0.16, "Al81": 0.38, "C82": -0.19}, "gap_eV": {"r²SCAN+rVV10": 1.67, "HSE06-D3(BJ)": 2.1}, "dipole_e_Å": 0.08, "other_bonds_since_the_reactants": "Si52–Al81 and H76–Al81 formed"}, {"state": "the surface after the step", "is": "a minimum", "lengths_Å": {"Si55–C82": 1.9}, "stiff_vibrations_per_cm": [1438, 1442, 2142, 3022, 3108, 3110], "bonded_neighbours_Å": {"Si55": "C82 1.90, Si42 2.36, Si47 2.36, Si54 2.42", "C82": "H85 1.09, H83 1.09, H84 1.09, Si55 1.90"}, "hirshfeld_charges_e": {"Si55": 0.12, "C82": -0.2}, "gap_eV": {"r²SCAN+rVV10": 1.68, "HSE06-D3(BJ)": 2.11}, "band_edges_from_the_vacuum_eV": {"r²SCAN+rVV10": {"highest_filled": -5.08, "lowest_empty": -3.4}, "HSE06-D3(BJ)": {"highest_filled": -5.34, "lowest_empty": -3.23}}, "dipole_e_Å": 0.15}, {"state": "the leaving gas", "is": "a molecule of AlC₂H₇", "lengths_Å": {"Al81–H79": 1.59}, "bonded_neighbours_Å": {"H79": "Al81 1.59", "Al81": "H79 1.59, C90 1.95, C86 1.95"}, "hirshfeld_charges_e": {"H79": -0.18, "Al81": 0.55}, "homo_lumo_gap_eV": {"r²SCAN+rVV10": 5.51, "HSE06-D3(BJ)": 6.17}}]}, "structures": {"about": "Positions in Å of the reacting groups and the atoms that hold them, with the vacuum along +z. The slab is periodic in its plane, so two bonded atoms may be printed a cell apart. The minima and saddles are r²SCAN+rVV10's.", "the path's start": "Si42 6.86 9.42 13.69; Si47 9.60 12.17 13.73; Si52 4.92 14.10 14.94; Si54 10.38 8.64 14.94; Si55 8.67 10.34 14.87; H76 5.27 13.71 16.34; H79 8.19 10.64 16.27; Al81 8.46 11.62 17.99; C82 10.28 10.98 18.37; H83 10.69 11.49 19.25; H84 10.98 11.17 17.55; H85 10.31 9.90 18.58; C86 6.91 10.64 18.68; H87 6.70 10.91 19.72; H88 7.06 9.55 18.67; H89 5.99 10.85 18.11; C90 8.21 13.47 17.35; H91 7.31 13.93 17.76; H92 9.06 14.12 17.60; H93 8.11 13.52 16.26", "the saddle": "Si42 6.89 9.43 13.69; Si47 9.60 12.16 13.72; Si52 4.92 14.10 14.93; Si54 10.33 8.67 14.94; Si55 8.57 10.47 15.00; H76 5.28 13.71 16.33; H79 7.36 11.49 15.48; Al81 7.58 11.76 17.15; C82 9.21 10.50 17.34; H83 9.16 10.95 18.36; H84 10.24 10.70 17.03; H85 9.07 9.43 17.49; C86 6.05 10.93 18.04; H87 6.23 10.83 19.11; H88 5.83 9.93 17.65; H89 5.14 11.53 17.92; C90 8.17 13.61 17.36; H91 7.35 14.26 17.70; H92 8.98 13.69 18.09; H93 8.55 14.04 16.43", "the path's end": "Si42 6.90 9.45 13.76; Si47 9.58 12.12 13.76; Si52 4.87 14.15 14.85; Si54 10.41 8.61 14.88; Si55 8.71 10.31 15.01; H76 5.10 13.92 16.34; H79 6.75 12.22 15.38; Al81 6.39 12.63 16.90; C82 8.48 10.54 16.88; H83 7.45 10.33 17.19; H84 8.75 11.56 17.19; H85 9.12 9.85 17.43; C86 5.14 11.49 17.90; H87 5.61 11.12 18.82; H88 4.80 10.62 17.33; H89 4.24 12.04 18.21; C90 7.59 13.88 17.82; H91 7.10 14.81 18.10; H92 7.96 13.43 18.76; H93 8.47 14.14 17.22"}, "run_times": ["search for the step's paths with the learned potential PET-MAD and D3(BJ) (93 atoms): 3,709 s on 16 vCPUs (AMD EPYC).", "first guesses at the step's saddles with the learned potential PET-MAD and D3(BJ) (93 atoms): 455 s on 16 vCPUs (AMD EPYC).", "searches for saddles and their ends with a learned potential, and not DFT, 3 runs (93 atoms): 21 to 180 s each on one shared H100.", "relaxations with a learned potential, and not DFT, 2 runs (83 to 93 atoms): 13 to 18 s each on one shared H100.", "checks of the proposed structures with the learned potential PET-MAD and D3(BJ), 2 runs (93 atoms): 35 to 87 s each on 8 vCPUs (Intel Xeon).", "search for the lowest product with the learned potential PET-MAD and D3(BJ) (93 atoms): 217 s on 16 vCPUs (AMD EPYC).", "single points of a molecule or a capped cluster in HSE06-D3(BJ), ωB97M-V, r²SCAN+rVV10, in a triple-zeta basis, in PySCF, 5 runs (31 to 44 atoms): 223 to 890 s each on 16 vCPUs (AMD EPYC).", "single points of a molecule or a capped cluster in HSE06-D3(BJ), ωB97M-V, r²SCAN+rVV10, in a triple-zeta basis, in PySCF, 2 runs (10 to 13 atoms): 34 to 136 s each on 8 vCPUs (AMD EPYC)."]}